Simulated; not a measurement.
{"formula": "Y2MgAl2", "space_group": "P4/mbm", "property": "orbital make-up of the electronic states", "method": {"name": "r²SCAN, with Löwdin's projections of the states", "program": "our DFT code", "known_error": "In our tests on 61 crystals, our DFT code and VASP agreed within 0.05 eV on a centre and 1 point on a share nine times in ten, but another choice of orbitals often changes a share by 10 to 60% of itself, and typically moves a centre by 0.1 eV, or by 0.3 for an early metal's d and 0.7 for a metal's p."}, "notes": ["Our DFT code projects the states on free atoms' orbitals, made orthogonal by Löwdin's method, and our own script averages over energy, so counts and shares are approximate.", "A shell's centre is the mean energy of the middle 80% of its filled states, over all its element's atoms, and its marks are the means around their 10% and 90% points. Its count includes its share of the bonds, so a formally empty shell has one too.", "Energies are from the Fermi level, and states are counted down to −17 eV. A shell may have gaps between its marks, so its centre is a mean and needn't be a level. Weight in a distant band can pull a mark far out, and the centre too.", "Densities of states are of both spins, and are converged to about 5%, except beside narrow peaks and in dips. Those at the Fermi level are averaged over about 0.1 eV, so beside a steep edge they take in its tail.", "The rest of the states lies in shells that aren't named, such as most elements' outer s, or in no orbital, as between the atoms. Most metals' empty p shells aren't projected on, so their neighbours' counts and shares take in part of that weight.", "The d shell of Y is wide enough to take in part of the neighbours' states, so its weight in the filled states and at the Fermi level can be too high."], "structure": {"cell": {"a": 7.416, "c": 4.462}, "sites": [["Y", "4g", 0.1705, 0.6705, 0], ["Mg", "2b", 0, 0, 0.5], ["Al", "4h", 0.374, 0.874, 0.5]], "relaxed_in": "r²SCAN", "starting_structure": "a calculated one from the Alexandria database"}, "values": {"filled_shells": {"Y 4d": {"electrons_per_atom": 2.2, "centre_eV": -1.37, "lower_mark_eV": -4.4, "upper_mark_eV": -0.2}, "Al 3p": {"electrons_per_atom": 2.6, "centre_eV": -1.79, "lower_mark_eV": -4.5, "upper_mark_eV": -0.4}}, "states_at_the_fermi_level_per_eV_per_atom": 0.63, "mean_states_per_eV_per_atom_in_ranges_from_the_fermi_level": {"−1.5 to 0 eV": 0.81, "−0.3 to 0 eV": 0.7, "0 to 0.3 eV": 0.64, "0 to 1.5 eV": 0.49}, "shares_at_the_fermi_level_percent": {"Y 4d": 55, "Al 3p": 34, "the rest": 11}, "states_at_the_fermi_level_per_eV_per_atom_of_its_element": {"Y 4d": 0.86, "Al 3p": 0.54}}, "ground_state": {"method": "r²SCAN", "program": "our DFT code", "energy_above_hull_meV_per_atom": 14, "magnetic_order": "none"}, "notes_on_the_results": {"notes": ["Within 1.5 eV of the Fermi level the density of states, per eV and atom and averaged over about 0.1 eV, is highest (1.04) at −0.50 eV. It stays above half of that from −1.43 to +0.42 eV. Within 1.5 eV of the Fermi level it is lowest (0.36) at +1.20 eV."]}, "run_times": {"this_property": ["Our DFT code, r²SCAN single point with density of states (10 atoms, 200 k-points, 1,215-point k-mesh for the density of states): 11 s on 16 vCPUs (AMD EPYC)."]}}